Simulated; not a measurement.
{"material": "I4/mcm Co₂B(211) on P6/mmm ZrB₂(0001)", "family": "joints between two conductors", "design": {"substrate": "ZrB2", "film": "Co2B", "fit": 1}, "method": "One abrupt interface between two stoichiometric slabs in vacuum, at 0 K, with the film strained to the substrate. Indices are on the axes of each space group's standard setting. Each crystal was relaxed beforehand in r²SCAN+rVV10 in VASP. The learned potential PET-MAD ranked its faces and endings, and with D3 chose the arrangement, and but for magnetic metals and some other magnets set the film's thinning and inner displacements and each slab's far face, which DFT holds as they are. r²SCAN+rVV10 in our DFT code (PAW, 480 eV, dipole correction) relaxed up to 6 Å on each side of the interface, and the same atoms of each slab alone, for up to three pairs of endings. The values are those of the pair with the highest work of separation less the cost of its two cuts, which is the potential's less what the bare slabs gain in DFT.", "check_against_measurements": {"summary": "The works were compared with published values for 30 pairs. The 6 pairs of solid elements, whose values rest on estimated surface energies, were 0.27 J/m² off (root mean square), but the 24 of a metal on a carbide, nitride or boride, mostly measured as liquid drops and then raised by 28% (the median by which the solid metals' calculated surface energies exceed their liquids' measured surface tensions), were 1.3 J/m² too high on average, and their differences hardly beat predicting none (1.15 against 1.26 J/m²). The work functions of 41 faces, nearly all of elements, were 0.31 eV off, and 0.11 eV too low on average. Works between other compounds, and the distance, are unchecked. About a fifth of the library was added after this comparison: most of its magnets, ordered alloys and semimetals, every crystal of over 24 atoms, and those with Pr, Nd or a noble gas.", "properties": {"work of separation": {"bar": "missed, with an error in a change of 1.18 J/m², against a bar of 0.45 and 1.44 for predicting no change", "least_change_taken_as_resolved": "1.45 J/m²"}, "contact potential": {"bar": "missed, with an error in a change of 0.41 eV, against a bar of 0.30 and 0.82 for predicting no change", "least_change_taken_as_resolved": "0.45 eV"}}}, "warnings": ["Nothing tests how far the two crystals would react in time, or whether this interface could be grown. Other faces, endings or oxygen contents can give very different values."], "substrate": {"formula": "ZrB2", "space_group": "P6/mmm", "lattice_lengths_A": [3.165, 3.165, 3.547], "face": "(0001)", "cells_in_the_ending": 1, "outer_planes_before_relaxing": "Zr, B₂ at 1.8 Å", "on_the_relaxed_bare_face": "each element's outermost atom lies at a depth of 0.0 Å for Zr and 1.7 Å for B", "bare_work_function_eV": 4.69}, "film": {"formula": "Co2B", "space_group": "I4/mcm", "lattice_lengths_A": [4.914, 4.914, 4.244], "face": "(211)", "cells_in_the_ending": 1, "outer_planes_before_relaxing": "CoB, Co₂ at 0.5 Å, CoB at 0.9 Å, CoB at 2.0 Å", "on_the_relaxed_bare_face": "each element's outermost atom lies at a depth of 0.0 Å for B and 0.2 Å for Co", "note": "The lattice lengths are the unstrained crystal's, and the bare levels the strained film's.", "bare_work_function_eV": 4.98}, "fit": "2 cells of Co₂B(211) on 6 of ZrB₂(0001), with [01-1] along [11-20], in 52.0 Å² and 144 atoms; the film is strained by +4.2% and −4.9% in the plane and +0.4% along its normal", "values": {"work_of_separation_J_per_m2": 5.18, "shortest_distance_across_A": 2.37, "contact_potential_eV": 0.29}, "standard_errors": {"work_of_separation_J_per_m2": 0.05, "contact_potential_eV": 0.74, "shortest_distance_across_A": 0.3}, "definitions": {"work_of_separation_J_per_m2": "The energy to part the interface into two relaxed slabs, with the film still strained.", "shortest_distance_across_A": "The shortest distance between an atom of the substrate and one of the film.", "contact_potential_eV": "The film's work function less the substrate's, on the bare faces that join.", "standard_errors": "Rough allowances for tied endings, a field in a slab, charge in r²SCAN's bands or a semimetal's gap on the k-mesh. They aren't statistical, and leave out the method's own error."}, "search": ["the learned potential PET-MAD, with D3's dispersion, relaxed 32 placings of 2 pairs of endings, and has a work of separation of 5.21 J/m² for this one", "ZrB₂ ends, before relaxing and in one cell of its face, in Zr, B₂ at 1.8 Å", "Co₂B ends, before relaxing and in one cell of its face, in CoB, Co₂ at 0.5 Å, CoB at 0.9 Å, CoB at 2.0 Å", "the potential has no spin, and was given Ni in place of Co", "in the search, ferromagnetic Co₂B kept its bulk's structure throughout"], "other_endings": ["in the same DFT with ZrB₂ ending in B₂, Zr at 1.8 Å, which ranks 0.10 J/m² behind: contact potential −1.19 eV and work of separation 5.08 J/m², with a bare work function of 6.17 eV for ZrB₂ and B–B nearest across (its joined cell's furthest atom, of Co, moved 0.59 Å)", "another pair of endings ties with the first, in this ranking or in the potential's alone, so its values could have come first"], "bonding": "shortest distance across 2.37 Å (B–Zr, the film's atom first); contacts within 1.17 times their covalent radii and 0.7 Å of both atoms' shortest: B–Zr 11.5 per nm² at 2.37–3.01 Å, Co–Zr 30.7 per nm² at 2.57–3.22 Å", "structure": {"cell_A": [[-6.329, 0.0, 0.0], [1.582, -8.222, 0.0], [0.0, 0.0, 38.4]], "symbols": "B B Zr B B Zr B B Zr B B Zr B B Zr B B Zr B B Zr B B Zr B B Zr B B Zr B B Zr B B Zr B B Zr B B Zr B B Zr B B Zr B B Zr B B Zr B B Zr B B Zr B B Zr B B Zr B B Zr B B Zr B Co Co Co Co B B Co Co Co Co B B Co Co Co Co B B Co Co Co Co B B Co Co Co Co B B Co Co Co Co B B Co Co Co Co B B Co Co Co Co B B Co Co Co Co B B Co Co Co Co B B Co Co Co Co B B Co Co Co Co B", "substrate_atoms": 72, "positions_from_the_learned_potential_A": [[-3.16, -3.66, 6.74], [-1.58, -4.57, 6.74], [-3.17, -5.48, 8.37], [-3.16, -3.66, 10.16], [-1.58, -4.57, 10.16], [-3.16, -5.48, 11.93], [-3.16, -3.65, 13.7], [-1.58, -4.57, 13.7], [-3.16, -5.48, 15.46], [-3.16, -3.64, 17.23], [-1.58, -4.56, 17.23], [-3.15, -5.47, 18.92], [-4.74, -0.92, 6.74], [-3.17, -1.83, 6.74], [-4.75, -2.74, 8.37], [-4.75, -0.91, 10.16], [-3.16, -1.83, 10.16], [-4.75, -2.74, 11.93], [-4.75, -0.91, 13.7], [-3.16, -1.83, 13.7], [-4.75, -2.74, 15.46], [-4.74, -0.91, 17.24], [-3.16, -1.82, 17.25], [-4.82, -2.76, 18.86], [0.0, -3.66, 6.74], [-4.75, -4.57, 6.74], [-0.0, -5.48, 8.37], [-0.0, -3.66, 10.16], [-4.75, -4.57, 10.16], [-0.0, -5.48, 11.93], [-0.0, -3.65, 13.7], [-4.75, -4.57, 13.7], [-0.0, -5.48, 15.46], [-0.03, -3.66, 17.22], [-4.75, -4.58, 17.22], [0.01, -5.52, 18.95], [-1.58, -0.92, 6.74], [-0.0, -1.83, 6.74], [-1.58, -2.74, 8.37], [-1.58, -0.91, 10.16], [-0.0, -1.83, 10.16], [-1.58, -2.74, 11.93], [-1.58, -0.91, 13.7], [-0.0, -1.83, 13.7], [-1.58, -2.74, 15.47], [-1.57, -0.91, 17.26], [-0.02, -1.82, 17.24], [-1.62, -2.72, 19.07], [-1.58, -6.4, 6.74], [-0.0, -7.31, 6.74], [-3.17, -0.0, 8.37], [-1.58, -6.4, 10.16], [-0.0, -7.31, 10.16], [-3.16, 0.0, 11.93], [-1.58, -6.39, 13.7], [-0.0, -7.31, 13.7], [-3.16, -0.0, 15.47], [-1.57, -6.4, 17.23], [0.02, -7.32, 17.24], [-1.57, -8.18, 18.99], [-4.74, -6.4, 6.74], [-3.17, -7.31, 6.74], [-0.0, -0.0, 8.37], [-4.75, -6.4, 10.16], [-3.16, -7.31, 10.16], [0.0, 0.0, 11.93], [-4.75, -6.39, 13.7], [-3.16, -7.31, 13.7], [-6.33, -0.0, 15.47], [-4.74, -6.4, 17.23], [-3.15, -7.31, 17.23], [-4.67, -8.2, 19.03], [-1.71, -0.59, 31.66], [-4.14, -3.11, 31.5], [-1.6, -2.69, 31.18], [0.23, -1.32, 31.16], [-3.56, -0.89, 30.84], [0.33, -3.41, 30.68], [-4.75, -2.11, 29.7], [-1.65, -0.52, 29.54], [-5.44, -0.09, 29.22], [-2.81, -2.83, 29.2], [-0.27, -2.41, 28.88], [-3.5, -0.82, 28.72], [-0.67, -7.74, 27.74], [-4.69, -2.03, 27.58], [-2.15, -1.61, 27.26], [-0.32, -0.24, 27.24], [-2.52, -8.04, 26.92], [-0.21, -2.33, 26.76], [-5.3, -1.04, 25.78], [-0.61, -7.66, 25.62], [-5.19, -3.13, 25.3], [-3.36, -1.76, 25.28], [-0.82, -1.34, 24.96], [-2.47, -7.96, 24.8], [-2.01, -2.55, 23.83], [-5.24, -0.96, 23.67], [-2.7, -0.53, 23.35], [-0.07, -3.28, 23.32], [-3.86, -2.85, 23.01], [-0.76, -1.26, 22.85], [-4.26, -8.18, 21.87], [-1.95, -2.47, 21.71], [-5.74, -2.05, 21.39], [-3.91, -0.68, 21.37], [-1.37, -0.26, 21.05], [-3.8, -2.77, 20.89], [-0.91, -4.71, 31.66], [-3.35, -7.22, 31.5], [-0.81, -6.8, 31.18], [1.02, -5.43, 31.16], [-2.77, -5.0, 30.84], [1.12, -7.52, 30.68], [-3.96, -6.22, 29.7], [-0.86, -4.63, 29.54], [-4.65, -4.2, 29.22], [-2.02, -6.95, 29.2], [0.52, -6.52, 28.88], [-2.71, -4.93, 28.72], [-1.46, -3.63, 27.74], [-3.9, -6.14, 27.58], [-1.36, -5.72, 27.26], [0.47, -4.35, 27.24], [-3.32, -3.93, 26.92], [0.58, -6.44, 26.76], [-4.5, -5.15, 25.78], [-1.4, -3.55, 25.62], [-4.4, -7.24, 25.3], [-2.57, -5.87, 25.28], [-0.03, -5.45, 24.96], [-3.26, -3.85, 24.8], [-1.22, -6.66, 23.83], [-4.45, -5.07, 23.67], [-1.91, -4.65, 23.35], [0.72, -7.39, 23.32], [-3.07, -6.96, 23.01], [0.03, -5.37, 22.85], [-5.05, -4.07, 21.87], [-1.16, -6.59, 21.71], [-4.95, -6.16, 21.39], [-3.12, -4.79, 21.37], [-0.58, -4.37, 21.05], [-3.01, -6.89, 20.89]], "relaxed_positions_A": [[-3.16, -3.66, 6.74], [-1.58, -4.57, 6.74], [-3.17, -5.48, 8.37], [-3.16, -3.66, 10.16], [-1.58, -4.57, 10.16], [-3.16, -5.48, 11.93], [-3.16, -3.65, 13.7], [-1.58, -4.57, 13.7], [-3.16, -5.48, 15.47], [-3.16, -3.65, 17.25], [-1.57, -4.56, 17.24], [-3.13, -5.5, 18.93], [-4.74, -0.92, 6.74], [-3.17, -1.83, 6.74], [-4.75, -2.74, 8.37], [-4.75, -0.91, 10.16], [-3.16, -1.83, 10.16], [-4.75, -2.74, 11.93], [-4.75, -0.91, 13.7], [-3.16, -1.83, 13.7], [-4.75, -2.74, 15.48], [-4.74, -0.92, 17.26], [-3.16, -1.83, 17.27], [-4.79, -2.78, 18.95], [0.0, -3.66, 6.74], [-4.75, -4.57, 6.74], [-0.0, -5.48, 8.37], [-0.0, -3.66, 10.16], [-4.75, -4.57, 10.16], [0.0, -5.48, 11.93], [0.0, -3.65, 13.7], [-4.75, -4.57, 13.7], [0.0, -5.48, 15.47], [-0.01, -3.66, 17.25], [-4.74, -4.58, 17.24], [0.01, -5.52, 18.96], [-1.58, -0.92, 6.74], [-0.0, -1.83, 6.74], [-1.58, -2.74, 8.37], [-1.58, -0.91, 10.16], [0.0, -1.83, 10.16], [-1.58, -2.74, 11.93], [-1.58, -0.91, 13.7], [0.0, -1.83, 13.7], [-1.58, -2.74, 15.47], [-1.57, -0.92, 17.26], [-0.01, -1.83, 17.27], [-1.6, -2.73, 19.07], [-1.58, -6.4, 6.74], [-0.0, -7.31, 6.74], [-3.17, -0.0, 8.37], [-1.58, -6.4, 10.16], [0.0, -7.31, 10.16], [-3.16, 0.0, 11.93], [-1.58, -6.39, 13.7], [0.0, -7.31, 13.7], [-3.16, -0.01, 15.47], [-1.57, -6.4, 17.23], [0.02, -7.32, 17.25], [-1.58, -8.19, 18.97], [-4.74, -6.4, 6.74], [-3.17, -7.31, 6.74], [-0.0, -0.0, 8.37], [-4.75, -6.4, 10.16], [-3.16, -7.31, 10.16], [0.0, 0.0, 11.93], [-4.75, -6.39, 13.7], [-3.16, -7.31, 13.7], [-6.33, -0.01, 15.47], [-4.74, -6.41, 17.24], [-3.16, -7.32, 17.23], [-4.69, -8.22, 19.04], [-1.71, -0.5, 31.65], [-4.14, -3.01, 31.49], [-1.61, -2.59, 31.17], [0.23, -1.22, 31.15], [-3.56, -0.79, 30.83], [0.33, -3.31, 30.67], [-4.75, -2.01, 29.69], [-1.65, -0.42, 29.53], [-5.44, 0.01, 29.21], [-2.81, -2.74, 29.19], [-0.28, -2.31, 28.87], [-3.5, -0.72, 28.71], [-0.67, -7.64, 27.73], [-4.69, -1.93, 27.57], [-2.15, -1.51, 27.25], [-0.32, -0.14, 27.23], [-2.53, -7.94, 26.91], [-0.22, -2.23, 26.75], [-5.3, -0.94, 25.77], [-0.58, -7.63, 25.59], [-5.21, -3.07, 25.32], [-3.38, -1.67, 25.29], [-0.88, -1.24, 24.99], [-2.47, -7.87, 24.8], [-2.05, -2.52, 23.88], [-5.26, -0.91, 23.65], [-2.77, -0.49, 23.33], [-0.08, -3.24, 23.34], [-3.97, -2.8, 23.11], [-0.8, -1.22, 22.9], [-4.31, -8.17, 21.75], [-2.02, -2.43, 21.78], [-5.92, -2.05, 21.33], [-3.98, -0.7, 21.34], [-1.5, -0.26, 21.14], [-3.9, -2.74, 21.14], [-0.92, -4.61, 31.65], [-3.35, -7.12, 31.49], [-0.81, -6.7, 31.17], [1.02, -5.33, 31.15], [-2.77, -4.91, 30.83], [1.12, -7.42, 30.67], [-3.96, -6.12, 29.69], [-0.86, -4.53, 29.53], [-4.65, -4.1, 29.21], [-2.02, -6.85, 29.19], [0.52, -6.42, 28.87], [-2.71, -4.83, 28.71], [-1.46, -3.53, 27.73], [-3.9, -6.04, 27.57], [-1.36, -5.62, 27.25], [0.47, -4.25, 27.23], [-3.32, -3.83, 26.91], [0.57, -6.34, 26.75], [-4.51, -5.05, 25.77], [-1.35, -3.54, 25.58], [-4.42, -7.18, 25.28], [-2.56, -5.8, 25.26], [-0.04, -5.38, 24.94], [-3.27, -3.81, 24.82], [-1.23, -6.64, 23.78], [-4.41, -5.09, 23.6], [-1.92, -4.64, 23.32], [0.71, -7.32, 23.31], [-3.1, -6.91, 22.95], [0.02, -5.39, 22.78], [-5.08, -4.04, 21.67], [-1.25, -6.56, 21.44], [-5.02, -6.16, 21.28], [-3.15, -4.63, 21.35], [-0.68, -4.29, 21.15], [-3.18, -7.03, 20.86]], "largest_force_eV_per_A": 0.038}, "run_times": ["structure search with the learned potential PET-MAD and D3 (144 atoms): 179 s on 16 vCPUs (Intel Xeon).", "r²SCAN+rVV10 relaxation of a slab in our DFT code, 6 runs (72 to 144 atoms): 42 to 4,094 s each on 16 vCPUs (AMD EPYC).", "r²SCAN+rVV10 single point of a slab in our DFT code, 2 runs (144 atoms): 844 to 1,558 s each on 60 vCPUs (Intel Xeon).", "r²SCAN+rVV10 single point of a slab in our DFT code, 3 runs (72 atoms): 59 to 129 s each on 16 vCPUs (AMD EPYC, Intel Xeon)."]}